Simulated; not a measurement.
{"material": "amorphous Si₅₁B₃₂Al₁₇ oxynitride with 9% N", "family": "silicate glasses and oxynitrides", "design": {"base": "Si", "second": "Al", "second_percent": 17, "third": "B", "third_percent": 32, "fourth": null, "fourth_percent": 0, "nitrogen": 9}, "nominal_atomic_percent": {"Al": 6.34, "B": 11.94, "N": 5.64, "O": 57.04, "Si": 19.03}, "method": "The learned potential PET-MAD-S 1.6 cooled 6 melts of about 100 atoms (starting temperature 4100 to 4500 K) at 110 to 120 K/ps, with its pressure corrected to DFT's, to 45% of their starting temperature, and then to 300 K in a few ps. r²SCAN+rVV10 then relaxed each glass's atoms and volume at 0 K. Springs kept the hot anions from pairing. So fast a quench leaves more disorder than a real glass has, and the composition may really crystallise or unmix. VASP then calculated the cells in r²SCAN+rVV10 at one k-point, without spin. A cell counts as relaxed if no force is over 0.15 eV/Å. A learned potential proposes how the ions follow a strain or a field, and directions in which it slides are pinned. That can leave one cell's modulus a fifth too high. The moduli are Voigt's averages, an upper bound. Neighbours are counted within 1.32 times the cation's usual distance to its three nearest anions, and their means are over the cations. The mean bond length averages each kind of bond's median. The formation energy is from the elements' crystals and molecules, whose runs had their own cutoff and k-meshes, with no correction. The electrons' responses are plain r²SCAN's. The spectrum is of independent electrons on a finer mesh, with the empty bands raised by HSE06's shift. Tauc's line is fitted where α is 30,000 to 200,000 per cm, and no gap is given where it ends well below the cells' lowest transitions. The index is at 633 nm, from ε∞ in a finite field, with that spectrum's dispersion.", "check_against_measurements": {"summary": "Against measurements on dense films and bulk glasses of oxides and oxynitrides, this method's mean error, and its root-mean-square error in a change, were: density 1% low and 5% (45 cases); Young's modulus 18% low and 21% (29 cases); index 1% high and 3% (34 cases); dielectric constant κ 3% low and 37% (76 cases); Tauc gap 13% low and 23% (31 cases, and 1 with no value). Over amorphous materials of all sorts, they were 1% high and 2% for 50 bond lengths, and 1% high and 13% for 53 coordination numbers. No formation energy or thermal conductivity was compared.", "properties": {"density": {"bar": "met", "least_change_taken_as_resolved": "12%"}, "Young's modulus": {"bar": "missed, with an error in a change of 21% (23% among films), against a bar of 11% and 64% for predicting no change", "least_change_taken_as_resolved": "26%"}, "refractive index": {"bar": "missed, with an error in a change of 4.1% among films, against a bar of 3.5% and 19% for predicting no change", "least_change_taken_as_resolved": "7%"}, "dielectric constant κ": {"bar": "missed, with an error in a change of 37% (45% among films), against a bar of 15% and 90% for predicting no change", "least_change_taken_as_resolved": "57%"}, "Tauc gap": {"bar": "missed, with an error in a change of 23%, against a bar of 9% and 39% for predicting no change", "least_change_taken_as_resolved": "26%"}, "mean bond length": {"bar": "missed, with an error in a change of 2.7% among films, against a bar of 2% and 22% for predicting no change", "least_change_taken_as_resolved": "4%"}, "mean coordination number": {"bar": "missed, with an error in a change of 13% (15% among films), against a bar of 10% and 69% for predicting no change", "least_change_taken_as_resolved": "17%"}}}, "caution": "Some of these results are doubtful; see the notes after them.", "density_g_per_cm3": {"mean": 2.25, "standard_error": 0.056, "cells": 6}, "youngs_modulus_gpa": {"mean": 66.242, "standard_error": 5.339, "cells": 6}, "refractive_index": {"mean": 1.53, "standard_error": 0.013, "cells": 4}, "static_dielectric_constant": {"mean": 4.371, "standard_error": 0.163, "cells": 4}, "tauc_gap_ev": {"mean": 6.659, "standard_error": 0.174, "cells": 4}, "mean_coordination": {"mean": 3.661, "standard_error": 0.018, "cells": 6}, "mean_bond_length_angstrom": {"mean": 1.588, "standard_error": 0.002, "cells": 6}, "formation_energy_ev_per_atom": {"mean": -2.648, "standard_error": 0.011, "cells": 6}, "reuss_lower_bound_on_youngs_modulus_gpa": 58.64, "neighbours": {"Al": {"N": {"number": 0.289, "median_distance_angstrom": 1.848}, "O": {"number": 3.658, "median_distance_angstrom": 1.74}}, "B": {"N": {"number": 0.528, "median_distance_angstrom": 1.438}, "O": {"number": 2.417, "median_distance_angstrom": 1.371}}, "N": {"Al": {"number": 0.324, "median_distance_angstrom": 1.848}, "B": {"number": 1.118, "median_distance_angstrom": 1.438}, "Si": {"number": 1.412, "median_distance_angstrom": 1.716}}, "O": {"Al": {"number": 0.406, "median_distance_angstrom": 1.74}, "B": {"number": 0.509, "median_distance_angstrom": 1.371}, "Si": {"number": 1.199, "median_distance_angstrom": 1.621}}, "Si": {"N": {"number": 0.421, "median_distance_angstrom": 1.716}, "O": {"number": 3.596, "median_distance_angstrom": 1.621}}}, "spectrum": {"note": "Near and below the gap it includes the defect states that so fast a quench leaves.", "photon_energy_ev": [5.7, 6.2, 6.7, 7.2, 7.7, 8.2, 8.7, 9.2, 9.7], "epsilon_2": [0.004, 0.031, 0.064, 0.125, 0.267, 0.511, 0.841, 1.006, 1.331]}, "notes_on_the_results": {"known_limit": "Over the 6 cells of amorphous Si₅₁B₃₂Al₁₇ oxynitride with 9% N, 5 of the 72 B atoms have only two neighbours. The learned potential's fast quench often leaves such atoms, so boron's coordination here, and the properties that depend on it, needn't be a real glass's.", "remarks": ["HSE06's highest filled and lowest empty levels at Γ, which may be a defect's, lie 5.84, 5.17, 5.49, 5.21 eV apart in the cells. It puts the six levels on each side of the gap 1.04 eV further apart, on average, than r²SCAN does.", "Tauc's line is fitted to the cells' mean r²SCAN spectrum of independent electrons, raised by that much, where α is 30,000 to 200,000 cm⁻¹. α first reaches 10,000 cm⁻¹ at 6.60 eV and 100,000 cm⁻¹ at 8.10 eV.", "The cells' own indices are 1.512, 1.565, 1.534, 1.511, and those cells' mean density is 2.255 g/cm³."]}, "run_times": ["melt and quench on the learned potential PET-MAD-S 1.6 (with VASP's single points, to correct its pressure), 6 runs (99 to 102 atoms): 7,510 to 9,007 s each on 4 vCPUs (AMD EPYC).", "r²SCAN+rVV10 relaxation in VASP, 6 runs (99 to 102 atoms): 261 to 1,174 s each on 16 vCPUs (AMD EPYC, Intel Xeon).", "r²SCAN response to a field in VASP, 4 runs (99 to 102 atoms): 1,263 to 1,694 s each on 16 vCPUs (AMD EPYC).", "r²SCAN+rVV10 force constants in VASP, 4 runs (99 to 102 atoms): 577 to 804 s each on 16 vCPUs (AMD EPYC).", "r²SCAN+rVV10 elastic constants in VASP, 6 runs (99 to 102 atoms): 670 to 1,300 s each on 16 vCPUs (AMD EPYC).", "HSE06 levels in VASP, 4 runs (99 to 102 atoms): 113 to 207 s each on 16 vCPUs (AMD EPYC, Intel Xeon).", "r²SCAN optical spectrum in VASP, 4 runs (99 to 102 atoms): 429 to 822 s each on 16 vCPUs (AMD EPYC, Intel Xeon).", "r²SCAN response to a field in VASP (again, by damped steps, as the Born charges had missed their sum rule) (99 atoms): 1,649 s on 16 vCPUs (AMD EPYC)."]}